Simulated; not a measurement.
{"property": "migration barrier of a dopant or an impurity", "host": "AlN", "host_structure": "wurtzite", "guest": "O", "defect": "interstitial O", "charge": 0, "unpaired_electrons": 0, "choice_of_charge": "A rough first look in r²SCAN tried the charges +2, 0 and −2. This one was taken as the lowest of those over part of the gap. It needn't be the stable one at a given Fermi level.", "definition": "The highest point of the lowest path that was found on which the guest can travel without end in at least one direction, counted from the defect's lowest form (a form is a relaxed local minimum), at a fixed charge and spin. As for diffusion in equilibrium, the path needn't pass through that form, though a guest that starts there has to get out of it first. The guest may take a host atom's site while that atom stays beside it (within 3.3 Å for the lowest form, unless the path has a lower one, and about 4.7 Å on the way, or 0.3 Å more in the larger cell). It leaves out the energy to form the defect, and any trapping at others.", "method": "Plane-wave PAW DFT in our DFT code, on the host's r²SCAN lattice, with the supercell fixed and all atoms free. Forms were relaxed from many starts and joined by climbing-image elastic bands, in r²SCAN at 420 eV, in 96 sites with one mean-value k-point. The search then went on from its low forms and hops in 300 sites with the Γ point. In all it took 172 relaxations and 117 bands in r²SCAN. r²SCAN's barrier is from single points on the deciding structures, at 520 eV with one mean-value k-point. HSE06's adds to each of those the change from r²SCAN to HSE06 in the 96-site cell, where both relaxed the forms and the bands. HSE06 had no search of its own. The barrier has no spin polarisation. Single points at 420 eV, with the searches' k-points, then tested the lowest form and the highest saddle against r²SCAN's triplet and, if that lay under 2.5 eV above, against a start with opposite spins. Warnings about magnetism can come from those. There is no zero-point, thermal, spin–orbit or added dispersion term.", "known_errors": "Against measured barriers of interstitials, r²SCAN missed 13 in covalent semiconductors, mostly silicon, by 0.11 eV on average (at worst 0.75 too low); 5 of H, Li and He in TiO₂, SnO₂ and In₂O₃ by 0.42 eV on average (at worst 1.15 too low); and 10 loosely measured ones, most in nitrides, by 0.43 eV on average (at worst 1.15 too low). HSE06 did about as well. None was of a halogen or in HfO₂, ZrO₂ or Al₂O₃, and a measured barrier can include trapping or be along a harder direction. The search can miss a lower form or path. A second one, with other random starts and twice the effort, moved 3 of 97 barriers by over 0.1 eV. VASP, on the same structures, came within 0.02 eV of 18 r²SCAN barriers of closed-shell defects in hosts with a gap, on average, and 0.11 at worst.", "migration_barrier_eV": {"r2SCAN": 1.76, "HSE06": 2.1}, "r2SCAN_barrier_is_for_travel": "in all three dimensions", "directions": {"about": "These are r²SCAN's as relaxed, and those by extent count from form A. Directions and planes are in the conventional cell, and stand for their equivalents, which together may span more dimensions than one path does. All but the lowest had a lighter search, and so are upper bounds.", "r2SCAN_barriers_by_extent_of_travel_eV": {"in all three dimensions": 1.76}}, "path": {"about": "Structures and energies here are r²SCAN's as relaxed, before the final single points, and energies count from form A. A letter stands for all of a form's copies by symmetry, and a hop may be taken either way. Up to five of the lowest forms are listed, with those on the path. Other atoms than those named may lie well off their sites.", "forms": {"A": {"r2SCAN_energy_eV": 0.0, "is": "O 0.9 Å from a site of N. Nearest to the guest are 1 N at 1.47 Å and 2 Al at 1.74 to 1.82 Å."}, "B": {"r2SCAN_energy_eV": 0.18, "is": "O 1.0 Å from a site of N. Nearest to the guest are 1 N at 1.47 Å and 2 Al at 1.72 to 1.92 Å."}, "C": {"r2SCAN_energy_eV": 0.2, "is": "O 0.3 Å from a site of N, with a displaced N atom 2.4 Å from it. Nearest to the guest are 3 Al at 1.83 to 1.95 Å and 1 Al at 2.18 Å."}, "D": {"r2SCAN_energy_eV": 0.21, "is": "O on a site of N, with a displaced N atom 2.6 Å from it. Nearest to the guest are 4 Al at 1.84 to 2.08 Å."}, "E": {"r2SCAN_energy_eV": 0.22, "is": "O 0.9 Å from a site of N. Nearest to the guest are 1 N at 1.49 Å and 2 Al at 1.73 to 1.91 Å."}}, "hops": [{"hop": 1, "between": ["A", "B"], "largest_moves": "O by 1.3 Å", "r2SCAN_energies_along_it_eV": [0.0, 0.53, 1.76, 1.02, 0.24, 0.18], "is_the_highest": true}, {"hop": 2, "between": ["B", "B"], "largest_moves": "O by 1.0 Å and N by 0.9 Å", "r2SCAN_energies_along_it_eV": [0.18, 0.4, 0.21, 0.22, 0.18]}, {"hop": 3, "between": ["A", "A"], "largest_moves": "O by 1.1 Å", "r2SCAN_energies_along_it_eV": [0.0, 0.13, 0.29, 0.13, 0.0]}], "a_sequence_of_hops_that_repeats": [1, 2, 1, 3], "at_the_highest_saddle": "Nearest to the guest are 1 Al at 1.67 Å, 2 N at 1.79 to 1.99 Å and 1 Al at 1.91 Å."}, "r2SCAN_as_relaxed_by_sites_in_the_supercell_eV": {"96": 1.52, "300": 1.76, "96, for the larger cell's form and saddle": 1.52}, "structures": {"about": "The cells are the host's r²SCAN ones. The atoms are those within 4.5 Å of the guest, in Å from it, as r²SCAN relaxed them. The saddle needn't lie beside the lowest form.", "space_group": "P6_3mc (186)", "conventional_cell_ang": [[3.107, 0.0, 0.0], [-1.553, 2.69, 0.0], [0.0, 0.0, 4.978]], "supercell_ang": [[0.0, 0.0, 14.935], [15.533, 0.0, 0.0], [-7.767, 13.452, 0.0]], "lowest_form": ["O 0.00 0.00 0.00", "N 0.67 -0.39 1.25", "Al 0.47 -0.28 -1.65", "Al -1.07 0.61 1.35", "N -1.14 0.65 -1.96", "Al 2.20 0.62 1.42", "Al 0.55 -2.22 1.42", "N -1.05 2.40 0.72", "N -2.61 -0.30 0.72", "Al -1.04 2.37 -1.20", "Al -2.58 -0.29 -1.20", "N 2.10 0.59 -1.85", "N 0.53 -2.13 -1.84", "N 2.08 2.36 0.72", "N -1.01 -2.99 0.72", "Al 2.07 2.36 -1.19", "Al -1.02 -2.98 -1.19", "N -1.07 0.61 3.26", "Al 0.52 3.27 1.31", "Al -2.58 -2.09 1.31", "N 3.66 -0.31 0.71", "N 2.09 -3.02 0.71", "N 0.52 3.27 -1.78", "N -2.57 -2.09 -1.78", "Al 0.52 -0.30 3.76", "Al 3.63 -0.31 -1.19", "Al 2.08 -2.99 -1.19", "N 2.13 0.60 3.30", "N 0.54 -2.15 3.29", "Al -1.10 0.63 -3.80", "N 0.52 -0.30 -4.24", "Al 2.12 0.61 -3.74", "Al 0.53 -2.15 -3.74", "Al -2.59 3.29 1.31", "Al -4.15 0.59 1.31", "Al 3.63 -2.10 1.31"], "highest_saddle": ["O 0.00 0.00 0.00", "Al 1.14 0.66 -1.04", "N -0.90 -0.52 -1.46", "Al -0.60 -0.35 1.78", "N 1.04 0.60 1.60", "Al -0.66 -2.20 -0.67", "Al -2.23 0.53 -0.67", "N -0.64 -2.19 1.24", "N -2.22 0.54 1.24", "N 2.58 -0.37 -1.34", "N 0.97 2.42 -1.34", "Al 2.55 -0.37 1.87", "Al 0.96 2.39 1.87", "Al 2.49 -2.14 -0.68", "Al -0.61 3.23 -0.68", "Al -0.65 -0.38 -3.30", "N 0.93 -3.03 -1.28", "N -2.16 2.32 -1.28", "N 2.49 -2.14 1.21", "N -0.61 3.23 1.21", "Al 0.93 -3.04 1.81", "Al -2.17 2.33 1.81", "N -0.64 -0.37 3.72", "N 0.95 0.55 -3.72", "N -2.20 -3.09 -1.28", "N -3.78 -0.36 -1.28", "Al 2.55 -0.38 -3.25", "Al 0.95 2.40 -3.25", "Al -2.19 -3.06 1.82", "Al -3.74 -0.36 1.82", "Al 4.10 0.55 -0.68", "Al 2.52 3.27 -0.68", "N 4.07 0.54 1.21", "N 2.50 3.26 1.21", "Al 0.94 0.54 4.23", "Al -3.73 -2.16 -0.69", "N -0.62 -2.17 -3.81", "N -2.19 0.55 -3.81", "N -3.73 -2.15 1.22"]}, "warnings_in_any_run_including_those_set_aside": {"cutoff_below_recommended": "The cutoff of 420 eV is below the recommended 500 eV.", "lost_moment": "An atom or the cell lost its initial magnetic moment.", "neb_end_point": "The last end point is at least 0.021 eV higher than another geometry on the same side of the energy maximum, so the barrier from this end point is underestimated."}, "run_times": ["a first look at one charge, with several r²SCAN relaxations side by side, in our DFT code (97 atoms): 212 s on 16 vCPUs (AMD EPYC).", "a stretch of the search, which is many r²SCAN relaxations and elastic bands, in our DFT code, 3 runs (97 to 301 atoms): 1,778 to 3,855 s each on 16 vCPUs (AMD EPYC).", "r²SCAN single point, in our DFT code, 2 runs (97 atoms): 13 to 23 s each on 16 vCPUs (AMD EPYC).", "r²SCAN single point, at the higher cutoff and on the finer mesh, in our DFT code, 3 runs (301 atoms): 48 to 55 s each on 16 vCPUs (AMD EPYC).", "relaxations in r²SCAN and then in HSE06, in our DFT code, 2 runs (97 atoms): 53 to 74 s each on 16 vCPUs (AMD EPYC).", "elastic bands in r²SCAN and then in HSE06, with their ends' relaxations, in our DFT code (97 atoms): 250 s on 16 vCPUs (AMD EPYC).", "HSE06 single point, in our DFT code (97 atoms): 34 s on 16 vCPUs (AMD EPYC).", "r²SCAN single points that test a closed shell against spin-polarised states, in our DFT code (301 atoms): 168 s on 16 vCPUs (AMD EPYC).", "r²SCAN and HSE06 single points that test a closed shell against spin-polarised states, in our DFT code, 2 runs (97 atoms): 157 to 174 s each on 16 vCPUs (AMD EPYC)."]}